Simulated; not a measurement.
{"formula": "NbVB4", "space_group": "Immm", "property": "plasma frequency and Fermi velocity", "method": {"name": "r²SCAN", "program": "The DFT code and BoltzTraP2 26.3.1", "known_error": "In our tests on 28 metals, its plasma frequencies missed the measured ones by 13% in the median and were mostly too high, most of all in the magnets Fe and FeSn, at 1.7 and 2.6 times the measured."}, "notes": ["BoltzTraP2 interpolated the bands from 554 irreducible k-points. The sums over the Fermi surface are at 300 K, without spin–orbit coupling, averaged over magnetic domains. The plasma frequency is Drude's, unscreened. All electrons are taken to have one mean free path λ, which isn't calculated. Correlations that make electrons heavier are left out.", "These are the figures of the magnetic order that is given, and can change much with that order.", "The remaining notes are on the crystal's structure and ground state.", "r²SCAN can give a metal moments that are too large, or that the real one lacks, and can choose the wrong order."], "caution": "The crystal's structure or ground state is in some doubt; see the notes after the results.", "structure": {"cell": {"a": 3.047, "b": 5.277, "c": 6.432}, "sites": [["Nb", "2a", 0, 0, 0], ["V", "2c", 0.5, 0.5, 0], ["B", "8l", 0, 0.3335, 0.2471]], "relaxed_in": "r²SCAN", "starting_structure": "a calculated one from the Alexandria database"}, "values": {"plasma_frequency_eV": 4.72, "rms_fermi_velocity_1e5_m_per_s": 5.14, "resistivity_times_mean_free_path_1e-16_ohm_m2": 12.1, "lowest_plasma_frequency_eV": 4.39, "highest_plasma_frequency_eV": 4.99, "resistivity_times_mean_free_path_along_best_axis_1e-16_ohm_m2": 11.0, "resistivity_times_mean_free_path_along_worst_axis_1e-16_ohm_m2": 13.9}, "ground_state": {"method": "r²SCAN", "program": "dft", "energy_above_hull_meV_per_atom": 36, "magnetic_order": "antiferromagnetic"}, "notes_on_the_results": {"notes": ["The plasma frequency is 4.99 eV along c, 4.75 along b and 4.39 along a, with a root mean square of 4.72. On their own k-mesh, these sums have 0.28 states per eV and atom at the Fermi level.", "The resistivity times λ is 11.0 × 10⁻¹⁶ Ω m² along c, 11.7 along b and 13.9 along a, with a harmonic mean of 12.1.", "The remaining notes are on the crystal's structure and ground state.", "Another structure of this formula, one from the Materials Project in space group P6/mmm, lies 21 meV per atom below the crystal."]}, "run_times": {"this_property": ["r²SCAN single point with band energies, 3 runs (12 atoms, 1,024 k-points, spin-polarised): from 13 s (bands at 216 k-points) to 20 s (bands at 320 k-points) on 16 vCPUs (AMD EPYC), summing to 53 s.", "BoltzTraP2, band interpolation and Boltzmann transport, 2 runs (12 atoms, 12 bands): 12 s (216 irreducible k-points) and 14 s (554 irreducible k-points) on 4 vCPUs (AMD EPYC).", "Together these used 16 vCPU-minutes."]}}